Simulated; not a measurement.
{"formula": "Sc4As3Se", "space_group": "Cmmm", "property": "relaxed structure and formation energy", "method": {"name": "r²SCAN", "program": "dft", "known_error": "On compounds other than oxides and halides in our tests, it missed measured formation enthalpies by 0.06 eV per atom and volumes by 1.6% on average. Its competing phases and elements may have used any of our builds. Put on one zero, their energies agreed within 0.13 meV per atom in nine of ten, but about one magnetic run in fifty ended in another state."}, "notes": ["A learned potential took the relaxation's first steps, and DFT finished it. No distortion of lower symmetry was looked for, except any that an order of spins or orbitals brings, so the crystal may be unstable against one.", "The hull is built from a list of measured and predicted phases of these elements, in the same method. Most of those were relaxed by a learned potential and then loosely by DFT, which in a few left the potential's cell as it was.", "In our tests the cohesive energies of 22 transition metals missed by 0.4 eV per atom on average, and a compound carries its elements' errors in proportion.", "The states at the Fermi level are averaged over about 0.1 eV.", "A label such as Sc1 counts that element's sites, in the structure's order.", "The formation energy is relative to hcp Sc (ferromagnetic in r²SCAN, unlike the real metal; the moments lower that metal by about 40 meV per Sc atom), black As (not its usual form) and trigonal Se.", "Our list of phases has no other structure of this formula, so none was compared."], "values": {"formation_energy_eV_per_atom": -1.699, "energy_above_hull_meV_per_atom": 1, "cohesive_energy_eV_per_atom": 5.1, "band_gap_eV": 0.0, "states_at_fermi_level_per_eV_per_atom": 0.24, "unenhanced_sommerfeld_coefficient_mJ_per_K2_per_mol_of_atoms": 0.56, "density_g_per_cm3": 4.91, "volume_Å3_per_atom": 20.46, "magnetic_order": "none", "dimensions_of_bonding": 3, "is_polar": false, "nearest_neighbours_Å": {"Sc–As": 2.69, "Sc–Se": 2.77}, "neighbours": {"Sc1": "4 As (2 at 2.69 and 2 at 2.73 Å) and 2 Se at 2.78 Å [ScAs₄Se₂ octahedron]", "Sc2": "5 As (1 at 2.70 and 4 at 2.74 Å) and 1 Se at 2.77 Å [ScAs₅Se octahedron]", "As1": "6 Sc (4 at 2.69 and 2 at 2.70 Å)", "As2": "6 Sc (2 at 2.73 and 4 at 2.74 Å)", "Se": "6 Sc (2 at 2.77 and 4 at 2.78 Å)"}, "shortest_distances_of_other_pairs_Å": {"Sc–Sc": 3.75}, "lowest_mixture_of_other_formulas": [{"formula": "Sc5As4Se", "space_group": "I4/m", "share_of_atoms": 0.625, "formation_energy_eV_per_atom": -1.685, "structure_is_by_analogy": true}, {"formula": "Sc3As2Se", "space_group": "Immm", "share_of_atoms": 0.375, "formation_energy_eV_per_atom": -1.724, "structure_is_from": "OQMD"}], "energy_above_that_mixture_meV_per_atom": 1}, "structure": {"cell": {"a": 7.749, "b": 10.932, "c": 3.865}, "sites": [["Sc", "4g", 0.2578, 0, 0], ["Sc", "4j", 0, 0.2533, 0.5], ["As", "2c", 0.5, 0, 0.5], ["As", "4e", 0.25, 0.25, 0], ["Se", "2d", 0, 0, 0.5]], "relaxed_in": "r²SCAN", "before_relaxation": {"source": "a calculated one from the Alexandria database", "space_group": "Cmmm", "cell": {"a": 7.761, "b": 10.955, "c": 3.879}, "sites": [["Sc", "4g", 0.2572, 0, 0], ["Sc", "4j", 0, 0.2531, 0.5], ["As", "2c", 0.5, 0, 0.5], ["As", "4e", 0.25, 0.25, 0], ["Se", "2d", 0, 0, 0.5]]}}, "notes_on_the_results": {"notes": ["Through its 4 As and 2 Se, Sc1 shares edges with 12 Sc, and corners with 6 Sc (Sc–As/Se–Sc 180°). Through its 5 As and 1 Se, Sc2 shares edges with 12 Sc, and corners with 6 Sc (Sc–As/Se–Sc 180°).", "The relaxed crystal is itself among the listed phases, one from Alexandria.", "No lower state came from starting with parallel spins."]}, "run_times": {"relaxation_and_ground_state": ["The learned potential PET-MAD, first guess at the structure, which DFT may not use (8 atoms): 10 s on 4 vCPUs (Intel Xeon).", "r²SCAN single point, 5 runs (8 atoms): from 9 s (54 k-points, spin-polarised) to 19 s (600 k-points) on 4 vCPUs, summing to 63 s.", "r²SCAN relaxation (8 atoms, 240 k-points, 5 steps): 6 s on 16 vCPUs (AMD EPYC).", "r²SCAN single point with band energies (8 atoms, 250 k-points, bands at 246 k-points): 7 s on 16 vCPUs (AMD EPYC).", "Together these used 8.3 vCPU-minutes."]}}